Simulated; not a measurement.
{"formula": "Nb2O5", "space_group": "I4/mmm", "property": "pair of antisites", "of": {"defect": "Nb and O on each other's sites", "charge": 0}, "method": {"name": "r²SCAN supercell, relaxed in a fixed cell", "program": "dft", "known_error": "It wasn't checked against measurement; in seven tests a larger cell changed it by up to 0.34 eV, and may change it by more where the two atoms aren't neighbours or leave their sites."}, "notes": ["Only the neutral defect was calculated, though in a crystal with a gap a charged one may cost less.", "An element's sites are numbered in the order in which the structure lists them.", "The remaining notes are on the crystal's structure and ground state.", "A real form can lie above another if it is made at high pressure or temperature. DFT can also misrank two forms, as r²SCAN puts rutile above anatase, and hcp Co above bcc.", "The gap in r²SCAN is typically 20 to 30% too narrow, by our tests."], "caution": "The crystal's structure or ground state is in some doubt; see the notes after the results.", "values": {"energy_to_exchange_two_nearby_atoms_eV": null}, "structure": {"cell": {"a": 20.457, "c": 3.802}, "sites": [["Nb", "8i", 0.1313, 0, 0], ["Nb", "8i", 0.4003, 0, 0], ["Nb", "16l", 0.1351, 0.2662, 0], ["O", "8h", 0.0698, 0.0698, 0], ["O", "8h", 0.2061, 0.2061, 0], ["O", "8j", 0.0665, 0.5, 0], ["O", "8j", 0.3554, 0.5, 0], ["O", "16l", 0.0693, 0.2099, 0], ["O", "16l", 0.0687, 0.3475, 0], ["O", "16l", 0.2104, 0.3513, 0]], "relaxed_in": "r²SCAN", "starting_structure": "a calculated one from the Materials Project"}, "ground_state": {"method": "r²SCAN", "program": "dft", "energy_above_hull_meV_per_atom": 16, "magnetic_order": "none"}, "notes_on_the_results": {"notes": ["Its energy isn't settled. Of the 107 atoms over 5.0 Å away, it moves 1 by more than the 0.5 Å that is allowed. The largest such move is O's 0.51 Å, so the supercell may be too small for it, or the crystal unstable. In a supercell of 168 atoms that repeats every 11.4 Å, the calculation gave 8.67 eV for the exchange of Nb2–O5 (4.15 Å). A lone swap's energy in this crystal may be very different, so nothing here counts as a value. A learned potential (PET-OMat) finds the crystal itself ready to distort, which may be its own error, so DFT started from the undistorted crystal. Other minima weren't looked for, and one may be lower.", "The remaining notes are on the crystal's structure and ground state.", "The crystal lies 16 meV per atom above another structure of this formula, a measured one (COD 1528678) in space group C2/c."]}, "run_times": {"this_property": ["Choice of a supercell, 2 runs: 1 to 2 s each on 16 vCPUs.", "The learned potential PET-OMat, relaxations of a supercell with an antisite pair, 2 runs (168 atoms): 7.0 min (20 defect positions) and 9.0 min (24 defect positions) on 16 vCPUs.", "r²SCAN relaxation in a fixed cell, 62 runs (168 atoms, 3 k-points): from 1.8 min (spin-polarised, 6 steps) to 12 min (51 steps) on 16 vCPUs (AMD EPYC), summing to 6.2 h.", "r²SCAN single point, 87 runs: from 15 s (56 atoms, 9 k-points) to 9.9 min (168 atoms, 3×3×3 k-mesh, spin-polarised) on 16 vCPUs, summing to 2.9 h.", "Together these used 150 vCPU-hours.", "Its runs, timed or not, include those on the perfect crystal."]}}